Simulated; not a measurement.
{"formula": "C10H8Br2CdCl2N2", "space_group": "P2_1/c", "property": "electric field gradients and quadrupole couplings", "method": {"name": "r²SCAN+rVV10", "program": "dft", "known_error": "In our tests on 74 crystals, 83 quadrupole couplings of various elements lay typically 10% from the measured ones, and within 25% four times in five, though small ones can be far off."}, "notes": ["The gradients are for atoms at rest. Vzz is the tensor's principal value of largest size. A coupling is the size of eQVzz/h, for the isotope's tabulated quadrupole moment Q (Stone, IAEA, INDC(NDS)-0833, 2021). A site's number counts its element's sites in the structure's order.", "Our tests had no ²H, and no ¹⁴N in a molecule. Where water or a CH₃, NH₃ or NH₄ group turns, a measured coupling is an average, and can be far smaller.", "The remaining notes are on the crystal's structure and ground state.", "The gap in r²SCAN+rVV10 is typically 20 to 30% too narrow, by our tests."], "caution": "Some of these results are doubtful; see the notes after them.", "structure": {"cell": {"a": 3.867, "b": 14.541, "c": 11.764, "beta": 89.39}, "sites": [["N", "4e", 0.0118, 0.1604, 0.9532], ["H", "4e", -0.0017, 0.0808, 0.377], ["H", "4e", 0.2349, 0.6979, 0.2563], ["H", "4e", 0.2141, 0.636, 0.7017], ["H", "4e", 0.2411, 0.1971, 0.1045], ["Cd", "2a", 0, 0, 0], ["C", "4e", 0.0025, 0.1533, 0.398], ["C", "4e", 0.1251, 0.7189, 0.1761], ["C", "4e", 0.1153, 0.689, 0.646], ["C", "4e", 0.1363, 0.2227, 0.0255], ["C", "4e", 0.1358, 0.184, 0.5003], ["Br", "4e", 0.5033, 0.5306, 0.3358], ["Cl", "4e", 0.3006, 0.1074, 0.5983]], "relaxed_in": "r²SCAN+rVV10", "starting_structure": "a measured one from the Crystallography Open Database"}, "values": {"sites": {"N": {"Vzz_1e21_V_per_m2": -7.22, "asymmetry": 0.23, "isotope": "14N", "quadrupole_coupling_size_MHz": 3.57, "highest_NQR_line_MHz": 2.88}, "H1": {"Vzz_1e21_V_per_m2": 2.81, "asymmetry": 0.05, "isotope": "2H", "quadrupole_coupling_size_MHz": 0.194, "highest_NQR_line_MHz": 0.148}, "H2": {"Vzz_1e21_V_per_m2": 2.84, "asymmetry": 0.05, "isotope": "2H", "quadrupole_coupling_size_MHz": 0.196, "highest_NQR_line_MHz": 0.15}, "H3": {"Vzz_1e21_V_per_m2": 2.76, "asymmetry": 0.08, "isotope": "2H", "quadrupole_coupling_size_MHz": 0.191, "highest_NQR_line_MHz": 0.147}, "H4": {"Vzz_1e21_V_per_m2": 2.75, "asymmetry": 0.08, "isotope": "2H", "quadrupole_coupling_size_MHz": 0.19, "highest_NQR_line_MHz": 0.146}, "Cd": {"Vzz_1e21_V_per_m2": -4.85, "asymmetry": 0.29}, "C1": {"Vzz_1e21_V_per_m2": 3.59, "asymmetry": 0.2}, "C2": {"Vzz_1e21_V_per_m2": 3.12, "asymmetry": 0.08}, "C3": {"Vzz_1e21_V_per_m2": 3.11, "asymmetry": 0.87}, "C4": {"Vzz_1e21_V_per_m2": 2.59, "asymmetry": 0.84}, "C5": {"Vzz_1e21_V_per_m2": -3.39, "asymmetry": 0.56}, "Br": {"Vzz_1e21_V_per_m2": -14.0, "asymmetry": 0.1, "isotope": "79Br", "quadrupole_coupling_size_MHz": 105, "highest_NQR_line_MHz": 52.4}, "Cl": {"Vzz_1e21_V_per_m2": 35.8, "asymmetry": 0.1, "Vzz_axis": "towards a neighbouring C", "isotope": "35Cl", "quadrupole_coupling_size_MHz": 70.6, "highest_NQR_line_MHz": 35.4}}}, "ground_state": {"method": "r²SCAN+rVV10", "program": "dft", "energy_above_hull_meV_per_atom": 297, "magnetic_order": "none"}, "notes_on_the_results": {"notes": ["Among the atoms of Cl, Vzz lies along 2 different directions.", "By Löwdin's projections, Cl's p orbital along the axis of Vzz holds 1.26 electrons, and the two across it 1.93 each on average. These counts move charge from anions to cations, so they compare only between sites with like neighbours, and to about 0.03 electron. In our tests such counts followed large changes of a gradient, but not always those of about 10%.", "Where the asymmetry is near 1, Vzz's sign and axis say little."]}, "run_times": {"this_property": ["r²SCAN+rVV10 single point with electric field gradients (50 atoms, 64 k-points): 23 s on 16 vCPUs (AMD EPYC).", "r²SCAN+rVV10 single point (50 atoms, 64 k-points): 39 s on 16 vCPUs (AMD EPYC).", "Together these used 17 vCPU-minutes."]}}